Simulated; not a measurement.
{"formula": "CaCu3Ga2Ru2O12", "space_group": "Pn-3", "property": "electric field gradients and quadrupole couplings", "method": {"name": "r²SCAN+U (U = 3 eV on Cu)", "program": "dft", "known_error": "In our tests on 74 crystals, none a known magnet or with a U, 83 quadrupole couplings lay typically 10% from the measured ones, but small ones can be far off, and in four salts with nearly degenerate d orbitals Fe's Mössbauer splittings were mostly 1.6 to 3 times too large."}, "notes": ["The gradients are for atoms at rest. Vzz is the tensor's principal value of largest size. A coupling is the size of eQVzz/h, for the isotope's tabulated quadrupole moment Q (Stone, IAEA, INDC(NDS)-0833, 2021).", "The gradients are those of the magnetic state, whose order, uneven filling of the orbitals or slight distortion can give a site a gradient or an asymmetry that the structure's symmetry forbids. Where it makes a site's atoms differ, the largest is given. An NQR line leaves out the hyperfine field of that order, which would split it.", "The remaining notes are on the crystal's structure and ground state.", "r²SCAN+U can choose the wrong magnetic order, or give one to a crystal that really has none.", "Where Cu is beyond divalent, the gap and the moments can be false: r²SCAN with a U gave both to LaCuO₃, whose films are paramagnetic metals (Wang et al., arXiv:2504.07369, 2025)."], "caution": "The crystal's structure or ground state is in some doubt; see the notes after the results.", "structure": {"origin_choice": 2, "cell": {"a": 7.373}, "sites": [["Ca", "2a", 0.25, 0.25, 0.25], ["Cu", "6d", 0.25, 0.75, 0.75], ["Ga", "4b", 0, 0, 0], ["Ru", "4c", 0.5, 0.5, 0.5], ["O", "24h", 0.0548, 0.5726, 0.7516]], "relaxed_in": "r²SCAN+U (U = 3 eV on Cu)", "starting_structure": "a calculated one from the Alexandria database"}, "values": {"sites": {"Ca": {"Vzz_1e21_V_per_m2": 0.0}, "Cu": {"Vzz_1e21_V_per_m2": -9.63, "asymmetry": 0.19, "Vzz_axis": "along ⟨100⟩", "isotope": "63Cu", "quadrupole_coupling_size_MHz": 51.2, "highest_NQR_line_MHz": 25.8}, "Ga": {"Vzz_1e21_V_per_m2": -0.51, "asymmetry": 0.0, "isotope": "69Ga", "quadrupole_coupling_size_MHz": 2.1, "highest_NQR_line_MHz": 1.05}, "Ru": {"Vzz_1e21_V_per_m2": -0.9, "asymmetry": 0.0, "isotope": "101Ru", "quadrupole_coupling_size_MHz": 10.0, "highest_NQR_line_MHz": 3.01}, "O": {"Vzz_1e21_V_per_m2": -7.8, "asymmetry": 0.63, "isotope": "17O", "quadrupole_coupling_size_MHz": 4.83, "highest_NQR_line_MHz": 1.36}}}, "ground_state": {"method": "r²SCAN+U", "program": "dft", "energy_above_hull_meV_per_atom": 0, "magnetic_order": "ferrimagnetic"}, "notes_on_the_results": {"notes": ["By Löwdin's projections, Cu's d orbitals hold 9.29 electrons, and dxy + dx²−y² − (dxz + dyz)/2 − dz² is −0.62, with z along the axis of Vzz. These counts move charge from anions to cations, so they compare only between sites with like neighbours, and to about 0.03 electron. A positive imbalance makes Vzz more positive, but uneven p orbitals, which aren't counted, often outweigh it.", "The remaining notes are on the crystal's structure and ground state.", "The electrons with a U may settle in several states, and this is the lowest that a search found in this cell.", "The crystal has moments on Ru, which has no U, and in our tests on such compounds the gap in r²SCAN+U was typically a third of HSE06's.", "The ground state leaves out spin–orbit coupling, which is strong on Ru, and can change or remove the moments, and with them the order and any gap."]}, "run_times": {"this_property": ["r²SCAN+U single point with electric field gradients (40 atoms, 5×5×5 k-mesh, spin-polarised): 50 s on 16 vCPUs (Intel Xeon).", "r²SCAN+U single point (40 atoms, 5×5×5 k-mesh, spin-polarised): 73 s on 16 vCPUs (Intel Xeon).", "Together these used 33 vCPU-minutes."]}}